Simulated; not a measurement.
{"formula": "C10H13Cl3S2Se", "space_group": "P-1", "property": "electric field gradients and quadrupole couplings", "method": {"name": "r²SCAN+rVV10", "program": "dft", "known_error": "In our tests on 74 crystals, 83 quadrupole couplings of various elements lay typically 10% from the measured ones, and within 25% four times in five, though small ones can be far off."}, "notes": ["The gradients are for atoms at rest. Vzz is the tensor's principal value of largest size. A coupling is the size of eQVzz/h, for the isotope's tabulated quadrupole moment Q (Stone, IAEA, INDC(NDS)-0833, 2021). A site's number counts its element's sites in the structure's order.", "Our tests had no ²H. Where water or a CH₃, NH₃ or NH₄ group turns, a measured coupling is an average, and can be far smaller.", "The remaining notes are on the crystal's structure and ground state.", "In a crystal of molecules, the gap in r²SCAN+rVV10 was typically 35 to 45% narrower than by G₀W₀ in our tests."], "caution": "Some of these results are doubtful; see the notes after them.", "values": {"sites": {"C1": {"Vzz_1e21_V_per_m2": 2.13, "asymmetry": 0.94}, "C2": {"Vzz_1e21_V_per_m2": 3.16, "asymmetry": 0.06}, "C3": {"Vzz_1e21_V_per_m2": 3.51, "asymmetry": 0.26}, "C4": {"Vzz_1e21_V_per_m2": 2.9, "asymmetry": 0.17}, "C5": {"Vzz_1e21_V_per_m2": -2.06, "asymmetry": 0.78}, "C6": {"Vzz_1e21_V_per_m2": 2.93, "asymmetry": 0.17}, "C7": {"Vzz_1e21_V_per_m2": 3.26, "asymmetry": 0.14}, "C8": {"Vzz_1e21_V_per_m2": 3.19, "asymmetry": 0.03}, "C9": {"Vzz_1e21_V_per_m2": 2.76, "asymmetry": 0.07}, "C10": {"Vzz_1e21_V_per_m2": 2.8, "asymmetry": 0.84}, "H1": {"Vzz_1e21_V_per_m2": 2.65, "asymmetry": 0.05, "isotope": "2H", "quadrupole_coupling_size_MHz": 0.183, "highest_NQR_line_MHz": 0.14}, "H2": {"Vzz_1e21_V_per_m2": 2.77, "asymmetry": 0.05, "isotope": "2H", "quadrupole_coupling_size_MHz": 0.192, "highest_NQR_line_MHz": 0.146}, "H3": {"Vzz_1e21_V_per_m2": 2.67, "asymmetry": 0.04, "isotope": "2H", "quadrupole_coupling_size_MHz": 0.184, "highest_NQR_line_MHz": 0.14}, "H4": {"Vzz_1e21_V_per_m2": 2.83, "asymmetry": 0.06, "isotope": "2H", "quadrupole_coupling_size_MHz": 0.196, "highest_NQR_line_MHz": 0.149}, "H5": {"Vzz_1e21_V_per_m2": 2.78, "asymmetry": 0.04, "isotope": "2H", "quadrupole_coupling_size_MHz": 0.192, "highest_NQR_line_MHz": 0.146}, "H6": {"Vzz_1e21_V_per_m2": 2.84, "asymmetry": 0.06, "isotope": "2H", "quadrupole_coupling_size_MHz": 0.196, "highest_NQR_line_MHz": 0.15}, "H7": {"Vzz_1e21_V_per_m2": 2.79, "asymmetry": 0.04, "isotope": "2H", "quadrupole_coupling_size_MHz": 0.193, "highest_NQR_line_MHz": 0.147}, "H8": {"Vzz_1e21_V_per_m2": 2.8, "asymmetry": 0.07, "isotope": "2H", "quadrupole_coupling_size_MHz": 0.194, "highest_NQR_line_MHz": 0.149}, "H9": {"Vzz_1e21_V_per_m2": 2.81, "asymmetry": 0.06, "isotope": "2H", "quadrupole_coupling_size_MHz": 0.194, "highest_NQR_line_MHz": 0.149}, "H10": {"Vzz_1e21_V_per_m2": 2.76, "asymmetry": 0.03, "isotope": "2H", "quadrupole_coupling_size_MHz": 0.191, "highest_NQR_line_MHz": 0.144}, "H11": {"Vzz_1e21_V_per_m2": 2.71, "asymmetry": 0.04, "isotope": "2H", "quadrupole_coupling_size_MHz": 0.187, "highest_NQR_line_MHz": 0.142}, "H12": {"Vzz_1e21_V_per_m2": 2.84, "asymmetry": 0.05, "isotope": "2H", "quadrupole_coupling_size_MHz": 0.196, "highest_NQR_line_MHz": 0.15}, "H13": {"Vzz_1e21_V_per_m2": 2.58, "asymmetry": 0.03, "isotope": "2H", "quadrupole_coupling_size_MHz": 0.178, "highest_NQR_line_MHz": 0.135}, "Se": {"Vzz_1e21_V_per_m2": -106, "asymmetry": 0.05}, "S1": {"Vzz_1e21_V_per_m2": -17.9, "asymmetry": 0.06, "isotope": "33S", "quadrupole_coupling_size_MHz": 30.0, "highest_NQR_line_MHz": 15.0}, "S2": {"Vzz_1e21_V_per_m2": -26.6, "asymmetry": 0.68, "isotope": "33S", "quadrupole_coupling_size_MHz": 44.7, "highest_NQR_line_MHz": 24.0}, "Cl1": {"Vzz_1e21_V_per_m2": 26.6, "asymmetry": 0.14, "Vzz_axis": "towards a neighbouring Se", "isotope": "35Cl", "quadrupole_coupling_size_MHz": 52.5, "highest_NQR_line_MHz": 26.3}, "Cl2": {"Vzz_1e21_V_per_m2": -9.87, "asymmetry": 0.27, "Vzz_axis": "at 80° to the line to its nearest atom, an H", "isotope": "35Cl", "quadrupole_coupling_size_MHz": 19.5, "highest_NQR_line_MHz": 9.86}, "Cl3": {"Vzz_1e21_V_per_m2": 27.1, "asymmetry": 0.14, "Vzz_axis": "towards a neighbouring Se", "isotope": "35Cl", "quadrupole_coupling_size_MHz": 53.6, "highest_NQR_line_MHz": 26.9}}}, "structure": {"cell": {"a": 7.552, "b": 9.14, "c": 10.848, "alpha": 95.3, "beta": 96.45, "gamma": 106.57}, "sites": [["C", "2i", 0.009, 0.1147, 0.1655], ["C", "2i", 0.0915, 0.7327, 0.0276], ["C", "2i", 0.0827, 0.0394, 0.2682], ["C", "2i", 0.0831, 0.3285, 0.0447], ["C", "2i", 0.1313, 0.2519, 0.1421], ["C", "2i", 0.1655, 0.9466, 0.907], ["C", "2i", 0.1869, 0.2876, 0.458], ["C", "2i", 0.2148, 0.8691, 0.0035], ["C", "2i", 0.3013, 0.6325, 0.7463], ["C", "2i", 0.3169, 0.3046, 0.224], ["H", "2i", 0.0127, 0.9962, 0.6642], ["H", "2i", 0.0609, 0.3043, 0.4102], ["H", "2i", 0.128, 0.9417, 0.2341], ["H", "2i", 0.1317, 0.6745, 0.1037], ["H", "2i", 0.1567, 0.2204, 0.535], ["H", "2i", 0.1811, 0.4336, 0.0259], ["H", "2i", 0.1809, 0.6437, 0.7886], ["H", "2i", 0.2613, 0.0527, 0.8881], ["H", "2i", 0.2912, 0.3979, 0.4921], ["H", "2i", 0.2902, 0.5108, 0.7265], ["H", "2i", 0.3064, 0.6882, 0.6613], ["H", "2i", 0.3505, 0.9155, 0.0608], ["H", "2i", 0.3563, 0.4246, 0.2671], ["Se", "2i", 0.4037, 0.8126, 0.3761], ["S", "2i", 0.2892, 0.1834, 0.3528], ["S", "2i", 0.4964, 0.2716, 0.1393], ["Cl", "2i", 0.1226, 0.6214, 0.3446], ["Cl", "2i", 0.2839, 0.954, 0.5629], ["Cl", "2i", 0.4748, 0.2923, 0.7822]], "relaxed_in": "r²SCAN+rVV10", "starting_structure": "a measured one from the Crystallography Open Database"}, "ground_state": {"method": "r²SCAN+rVV10", "program": "dft", "energy_above_hull_meV_per_atom": 103, "magnetic_order": "none"}, "notes_on_the_results": {"notes": ["By Löwdin's projections, Cl1's p orbital along the axis of Vzz holds 1.46 electrons, and the two across it 1.96 each on average; Cl2's p orbital along the axis of Vzz holds 1.95 electrons, and the two across it 1.76 each on average; Cl3's p orbital along the axis of Vzz holds 1.45 electrons, and the two across it 1.95 each on average. These counts move charge from anions to cations, so they compare only between sites with like neighbours, and to about 0.03 electron. In our tests such counts followed large changes of a gradient, but not always those of about 10%.", "Where the asymmetry is near 1, Vzz's sign and axis say little."]}, "run_times": {"this_property": ["r²SCAN+rVV10 single point with electric field gradients (58 atoms, 60 k-points): 25 s on 16 vCPUs (AMD EPYC).", "r²SCAN+rVV10 single point (58 atoms, 60 k-points): 31 s on 16 vCPUs (AMD EPYC).", "Together these used 15 vCPU-minutes."]}}